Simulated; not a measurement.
{"step": "Al(acac)(CH3)2* → Al(CH3)2* + acac*", "abbreviations": {"acac": "acetylacetonate, C5H7O2"}, "face": "CoAl(110)", "about": "Part of a network of reactions for the thermal atomic layer deposition of CoAl on itself. The slab was cut from the crystal at rev-vdW-DF2's lattice (a = 2.839 Å), and is 6.2 Å thick, with its lowest 50% of atoms held and Al and Co outermost. It's the face that NiAl and RhAl have lowest in rev-vdW-DF2, and its surface energy is 5% above that of CoAl's own lowest, (210), at the middle of the film's range of chemical potentials. In rev-vdW-DF2's tests of this slab with Cl, CO and an adatom, a finer k-mesh than the energies' moved an energy of adsorption by up to 0.02 eV (0.8%), a wider cell (where the site was the same) by 0.006 eV (0.3%), and more held layers by 0.04 eV (1.9%), where the percentages are of those energies' mean size. The clean slab has no moment in rev-vdW-DF2, but r²SCAN+rVV10 has a magnetic state that is 41 meV an atom lower, which isn't used.", "method": "Plane-wave PAW DFT in our DFT code. rev-vdW-DF2 made the structures and vibrations, from starts that learned potentials proposed, and r²SCAN+rVV10, optB88-vdW and RPBE are single points on those structures. optB88-vdW is close kin to rev-vdW-DF2, so their agreement shows little, and RPBE has no dispersion, so it binds large fragments too weakly. A star marks what is adsorbed. Each fragment is alone in its cell on a clean face, where a film that grows is crowded and rough. Energies are electronic, with no zero-point energy unless they say so. The slab is Al56Co56, with its lowest 56 atoms held, in a cell of 1.60 nm² by 25 Å, with a dipole correction. Its k-mesh is 2×2 shifted for structures and 2×2 shifted for energies, which are extrapolated from a Gaussian smearing of 0.2 eV. Each energy had a search for lower electronic states. rev-vdW-DF2's also tested for a magnet, and the other methods have spin only where it found one. Wavenumbers are with the slab held still, so by the reduced mass the stretch of a bond to one of its atoms is too low, by up to about half where that atom is much the lighter. Reactants and products are each at their lowest found, and apart, from runs that aren't among those timed here. Free molecules and solids were relaxed in rev-vdW-DF2 too, in cells and meshes of their own, and each method has one cutoff for them and the slab. Atoms count as bonded within 1.22 times the sum of their covalent radii plus 0.1 Å, and hollows of different stacking aren't told apart.", "search": "The learned potential PET-MAD began 64 scans, and refined the lowest. Another learned potential climbed from 32 copies of the lowest tops. DFT tried 4 of the lowest paths, and a lower one may exist. Moves between sites and conformers are taken to be faster than the step. One calculator jumped between all these structures, which is the likely cause of any warning on its trajectory's energy.", "known_errors": ["Against 15 barriers of small molecules on Ru, Rh, Ir and NiAl, derived from measurements (three are those of functionals that match molecular beams, one of them RPBE), the mean absolute error was 0.41 eV (46% of the mean size) in rev-vdW-DF2, 0.50 (55%) in r²SCAN+rVV10, 0.35 (39%) in optB88-vdW and 0.16 (18%) in RPBE. On average rev-vdW-DF2 put the 7 from the gas 0.56 eV (77%) too low, the 5 splittings on the surface 0.29 eV (31%) too low and the 3 recombinations 0.28 eV (22%) too high. In rev-vdW-DF2, 29 differences between them of over 0.2 eV (0.87 on average) were 58% off, and 86% had the right sign. So rev-vdW-DF2 missed our pass mark (0.2 eV and 25%, with differences under 50% off and 85% right in sign). RPBE met it. Trends between faces are barely tested. No measured case had a halogen, a precursor or a large ligand, or was on Mo or a silicide.", "In all 26 whole reactions that were checked against tabulated enthalpies (of metal halides, carbonyls and RuO₄), all four methods put the way from the gaseous precursor to the film too far uphill, by a mean 1.6 to 1.9 eV a molecule (47% to 57% of the mean size). Their spread doesn't show this error, and how it's shared among the steps is unknown.", "A random 162 steps were searched again on PET-MAD alone, about three times as hard and from another seed. In rev-vdW-DF2 its top was over 0.1 eV lower (about 14% of a typical barrier) in 24, and that much higher in 11. Only 10 of the lower ones were converged saddles that lead to the products, and those were at most 0.5 eV lower.", "As a test of the program alone, VASP made r²SCAN+rVV10 single points on the same structures for 1099 steps of smaller fragments without spin. Its barriers differed from our DFT code's by a mean 0.004 eV (0.6% of their mean size), and by at most 0.03."], "outcome": "On the lowest proposed path DFT couldn't converge this step's saddle, so the barrier is only an estimate, which may be too high or too low. The top is no stationary point: DFT relaxed it with its reacting coordinates held where PET-MAD's path was highest, and with springs on any other bond within the adsorbate that was about to part. ", "reaction_energy_eV": {"rev-vdW-DF2": 0.75, "r²SCAN+rVV10": 0.85, "optB88-vdW": 0.7, "RPBE": 0.33, "range": "0.52 eV, 79% of their mean size (0.15 eV without RPBE)", "signs": "agree"}, "in_rev-vdW-DF2": {"apart": {"Al(acac)(CH3)2*": "Al to 2 Al and 1 Co; C to 1 Al and 2 Co; H to 1 Co; C to 1 Co (×2); O to 1 Al (×2); C to 1 Al and 1 Co", "Al(CH3)2*": "Al to 2 Al and 2 Co", "acac*": "C to 1 Co (×2); O to 1 Al and 1 Co (×2); C to 1 Al and 1 Co"}, "at_the_top": {"bonds_to_the_slab_Å": {"Al1–Co(s)": [2.3, 2.54], "Al1–Al(s)": [2.65, 2.87], "C6–Co(s)": [2.06, 2.33], "H8–Co(s)": [1.73], "C14–Co(s)": [1.97], "O15–Co(s)": [2.0], "O15–Al(s)": [2.01], "C16–Co(s)": [2.18], "C16–Al(s)": [2.51], "C18–Co(s)": [2.05], "O23–Al(s)": [1.87]}, "own_bonds_Å": {"Al1–C2": 1.95, "Al1–C6": 2.43, "C6–H8": 1.19, "C10–C14": 1.51, "C14–O15": 1.37, "C14–C16": 1.48, "C16–C18": 1.46, "C18–C19": 1.51, "C18–O23": 1.37}, "bader_charge_e": -1.28, "bader_charges_e": {"Al1": 1.68, "C2": -0.72, "C6": -0.49, "C10": 0.01, "C14": 0.44, "O15": -1.24, "C16": -0.26, "C18": 0.44, "C19": 0.04, "O23": -1.32}, "work_function_eV": {"clean": 5.01, "with_it": 4.26}, "d_band_centre_of_the_bonded_atoms_when_clean_eV": -0.72, "largest_move_of_a_slab_atom_Å": 0.25, "wavenumbers_cm-1": "17 67 74 82 99 103 124 156 166 175 190 197 234 244 251 255 273 284 361 367 387 406 407 443 499 568 623 630 650 655 723 792 813 836 913 930 976 997 1009 1088 1166 1171 1200 1210 1241 1344 1349 1350 1367 1393 1399 1412 1417 1420 1428 1491 2020 2856 2900 2901 2905 2932 2971 2981 2987 3001 3007 3023 3032", "structure_Å": "Al1 0.00 0.00 1.80; C2 -0.45 0.33 3.67; H3 -0.79 1.37 3.78; H4 0.39 0.16 4.36; H5 -1.28 -0.33 3.97; C6 2.12 1.17 1.70; H7 2.50 0.37 2.37; H8 3.13 1.80 1.63; H9 1.56 1.88 2.35; C10 4.71 -3.17 2.76; H11 5.51 -2.46 2.52; H12 4.34 -2.95 3.78; H13 5.13 -4.19 2.77; C14 3.58 -3.06 1.77; O15 3.20 -1.80 1.41; C16 2.52 -4.10 1.79; H17 2.85 -5.01 2.32; C18 1.10 -3.81 1.94; C19 0.34 -4.49 3.05; H20 0.63 -4.02 4.01; H21 0.56 -5.57 3.10; H22 -0.74 -4.36 2.92; O23 0.74 -2.49 1.78; Al(s) -1.19 1.33 -0.16; Al(s) 1.16 -1.96 0.04; Co(s) -1.15 -1.12 -0.16; Co(s) 1.25 0.52 -0.06; Co(s) 3.41 1.97 -0.07; Co(s) 3.64 -2.92 -0.19; Al(s) 3.59 -0.47 -0.05; Al(s) 3.58 -5.39 -0.09; Co(s) 1.30 -4.54 0.03"}}, "notes": ["Whatever has over nine atoms other than H is in a wider cell than the rest. Each energy is taken against its own cell's clean slab.", "In RPBE the reactant lies above the free molecule at this structure, so that method's rates here mean little.", "No barrier was sought between the gas and its adsorbed state."], "doubts": ["Some of these results are doubtful; see the notes after them."], "notes_on_the_results": {"doubts": ["The top had the program's warning on its electronic state: unconfirmed nonmagnetic state."]}, "run_times": ["a search for a fragment's poses with the learned potential PET-MAD (135 atoms): 1,306 s on 16 vCPUs (AMD EPYC).", "a search for a step's saddles with the learned potential PET-MAD (135 atoms): 4,946 s on 16 vCPUs (AMD EPYC).", "rev-vdW-DF2 search for a saddle and its ends in our DFT code, with the learned potential PET-MAD choosing the steps (135 atoms): 4,144 s on 16 vCPUs (AMD EPYC).", "rev-vdW-DF2 relaxation of a slab in our DFT code (112 atoms): 90 s on 16 vCPUs (AMD EPYC).", "rev-vdW-DF2 single point on a slab in our DFT code, with a search for lower electronic states, 3 runs (112 to 135 atoms): 39 to 2,138 s each on 16 vCPUs (AMD EPYC).", "r²SCAN+rVV10 single point on a slab in our DFT code, with a search for lower electronic states, 2 runs (112 to 135 atoms): 184 to 229 s each on 16 vCPUs (AMD EPYC).", "optB88-vdW single point on a slab in our DFT code, with a search for lower electronic states, 2 runs (112 to 135 atoms): 59 to 66 s each on 16 vCPUs (AMD EPYC).", "RPBE single point on a slab in our DFT code, with a search for lower electronic states, 2 runs (112 to 135 atoms): 37 to 40 s each on 16 vCPUs (AMD EPYC).", "searches for saddles and their ends with a learned potential, and not DFT (135 atoms): 24 s on one shared H100.", "rev-vdW-DF2 force constants of an adsorbate by finite differences in our DFT code, 4 runs (135 atoms): 725 to 2,135 s each on 16 vCPUs (AMD EPYC, Intel Xeon)."]}